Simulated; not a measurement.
{"formula": "Rb3La2NpTe6", "space_group": "C2/m", "property": "effective masses", "method": {"name": "r²SCAN+rVV10 without spin–orbit coupling or phonons, as the bare bands' conductivity masses, averaged over each edge's carriers at 300 K", "program": "The DFT code and BoltzTraP2 26.3.1", "known_error": "We have no test on magnets or on f bands, whose masses depend strongly on the functional."}, "notes": ["A carrier's mass is the harmonic mean over directions.", "The distance to the next band is the least at one k-point, among the states within 0.1 eV of the edge.", "A density-of-states mass is that of one band with both spins which would hold as many carriers.", "The moments are held in their order, which a real crystal may have lost at 300 K. Another order, even of nearly the same energy, can halve or double a heavy mass.", "In reality an actinide's 5f bands are much changed by spin–orbit coupling and by correlation, which are left out, so the figures for any edge that is made of them are only a rough guide.", "Coordinates of k are in the reciprocal axes of the conventional cell.", "The remaining notes are on the crystal's structure and ground state.", "A partly filled 5f shell has several states in r²SCAN, and a calculation can end in one that is up to 0.1 eV per atom above the lowest, with another gap and another ranking of the magnetic orders.", "The ground state's moments on neptunium are the spins alone, without the orbital moments that spin–orbit coupling brings. The real moments on neptunium, and their order, may be quite different, or they may vanish.", "With moments on an open 5f shell, the gap in r²SCAN+rVV10 was typically one to two thirds of HSE06's in our tests, both without spin–orbit coupling, which may narrow them.", "With spin–orbit coupling a gap in r²SCAN+rVV10 is usually too narrow, so it needn't be nearer the real one than the gap without.", "r²SCAN+rVV10 can choose the wrong magnetic order, or give one to a crystal that really has none."], "caution": "Some of these results are doubtful; see the notes after them.", "structure": {"cell": {"a": 8.111, "b": 14.023, "c": 8.84, "beta": 107.73}, "sites": [["Rb", "2a", 0, 0, 0], ["Rb", "4g", 0, 0.3318, 0], ["La", "4h", 0, 0.1663, 0.5], ["Np", "2d", 0, 0.5, 0.5], ["Te", "4i", 0.2412, 0, 0.7092], ["Te", "8j", 0.2341, 0.3359, 0.7087]], "relaxed_in": "r²SCAN+rVV10", "starting_structure": "a calculated one from the Alexandria database"}, "values": {"electron_mass_mₑ": 0.62, "electron_masses_by_direction_mₑ": {"at 4° from a": 0.5, "along b": 0.67, "at 4° from the normal to the ab plane": 0.75}, "electron_density_of_states_mass_mₑ": 1.0, "effective_density_of_conduction_states_at_300_K_per_cm3": 2.5e+19, "conduction_bottom_at": "zone-boundary point k = (0, 1, 0)", "distance_to_the_next_conduction_band_of_its_spin_eV": 0.09, "distance_to_the_conduction_bottom_of_the_other_spin_eV": 0.13, "hole_mass_mₑ": 1.6, "hole_masses_by_direction_mₑ": {"at 6° from a": 0.98, "along b": 1.7, "at 6° from the normal to the ab plane": 4.7}, "hole_density_of_states_mass_mₑ": 0.92, "effective_density_of_valence_states_at_300_K_per_cm3": 2.2e+19, "valence_top_at": "Γ", "distance_to_the_next_valence_band_of_its_spin_eV": 0.18, "distance_to_the_valence_top_of_the_other_spin_eV": 0.67}, "ground_state": {"method": "r²SCAN+rVV10", "program": "dft", "energy_above_hull_meV_per_atom": 1, "magnetic_order": "ferromagnetic", "kind_of_order_is_decided_in_this_method": false}, "notes_on_the_results": {"notes": ["Spin–orbit coupling, which is left out, takes much of r²SCAN+rVV10's gap, so the real masses may be far from these, and even several times lighter.", "The remaining notes are on the crystal's structure and ground state.", "The magnetic order is undecided, since the lowest states are too close to rank with confidence. The spins lie 8.1 Å or more apart and hardly couple, so they would be paramagnetic at all but the lowest temperatures.", "The gap depends on the order: in r²SCAN+rVV10 and on the same k-points, another state, with opposed spins and no net moment, has a gap that is 0.13 eV wider."]}, "run_times": {"this_property": ["r²SCAN+rVV10 single point with band energies, 6 runs (12 atoms, 96 k-points, spin-polarised): from 96 s (bands at 260 k-points) to 6.5 min (bands at 320 k-points) on 16 vCPUs, summing to 20 min.", "BoltzTraP2, band interpolation and Boltzmann transport (12 atoms, 12 bands, 524 irreducible k-points): 28 s on 4 vCPUs (Intel Xeon).", "Together these used 5.5 vCPU-hours."]}}